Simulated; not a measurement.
{"formula": "AcSCl", "space_group": "P2_1/c", "property": "relaxed structure and formation energy", "method": {"name": "r²SCAN+rVV10", "program": "dft", "known_error": "On compounds with a large volume per atom in our tests, it missed measured formation enthalpies by 0.06 eV per atom and volumes by 1.7% on average."}, "notes": ["DFT took every step of the relaxation. No distortion of lower symmetry was looked for, except any that an order of spins or orbitals brings, so the crystal may be unstable against one.", "The values with spin–orbit coupling rest on a further run, with no atom moved. All the others leave it out.", "The hull is built from a list of measured and predicted phases of these elements, in the same method. Most of those were relaxed by a learned potential and then loosely by DFT, which in a few left the potential's cell as it was.", "The formation energy is relative to fcc Ac, orthorhombic S₈ and Cl₂ molecules.", "Actinium has no stable isotope, so this crystal is radioactive.", "The gap in r²SCAN+rVV10 is typically 20 to 30% too narrow, by our tests."], "caution": "Some of these results are doubtful; see the notes after them.", "values": {"formation_energy_eV_per_atom": -2.716, "energy_above_hull_meV_per_atom": 21, "cohesive_energy_eV_per_atom": 5.46, "band_gap_eV": 3.78, "gap_is_direct": false, "least_direct_gap_eV": 3.84, "density_g_per_cm3": 5.2, "volume_Å3_per_atom": 31.37, "magnetic_order": "none", "formation_energy_with_spin_orbit_eV_per_atom": -2.709, "band_gap_with_spin_orbit_eV": 3.77, "least_direct_gap_with_spin_orbit_eV": 3.84, "dimensions_of_bonding": 3, "is_polar": false, "nearest_neighbours_Å": {"Ac–S": 2.94, "Ac–Cl": 3.04}, "neighbours": {"Ac": "4 S (1 at 2.94, 2 at 2.95 and 1 at 2.97 Å) and 3 Cl (1 at 3.04, 1 at 3.05 and 1 at 3.07 Å)", "S": "4 Ac (1 at 2.94, 2 at 2.95 and 1 at 2.97 Å)", "Cl": "3 Ac (1 at 3.04, 1 at 3.05 and 1 at 3.07 Å)"}, "lowest_mixture_of_other_formulas": [{"formula": "Ac2S3", "space_group": "Pnma", "share_of_atoms": 0.556, "formation_energy_eV_per_atom": -2.557, "structure_is_by_analogy": true}, {"formula": "AcCl3", "space_group": "P6_3/m", "share_of_atoms": 0.444, "formation_energy_eV_per_atom": -2.962, "structure_is_from": "the Materials Project"}], "energy_above_that_mixture_meV_per_atom": 21, "lower_form_from_a_second_start": {"space_group": "P4/nmm", "origin_choice": 2, "cell": {"a": 4.998, "c": 7.09}, "sites": [["Ac", "2c", 0.25, 0.25, 0.2174], ["S", "2a", 0.75, 0.25, 0], ["Cl", "2b", 0.75, 0.25, 0.5]]}}, "structure": {"cell": {"a": 7.297, "b": 7.153, "c": 7.351, "beta": 101.17}, "sites": [["Ac", "4e", 0.1967, 0.0352, 0.2896], ["S", "4e", 0.0461, 0.7511, 0.0106], ["Cl", "4e", 0.4587, 0.2133, 0.6219]], "relaxed_in": "r²SCAN+rVV10", "before_relaxation": {"source": "a guess, made by putting other elements into another crystal's structure, and relaxing or resizing it with learned potentials", "space_group": "P2_1/c", "cell": {"a": 7.288, "b": 7.249, "c": 7.353, "beta": 102.41}, "sites": [["Ac", "4e", 0.196, 0.0396, 0.2924], ["S", "4e", 0.0533, 0.7498, 0.0124], ["Cl", "4e", 0.46, 0.2148, 0.628]]}}, "notes_on_the_results": {"notes": ["Through its 4 S and 3 Cl, Ac shares edges with 7 Ac, and corners with 4 Ac.", "Started from a learned potential's guess instead, DFT relaxes the crystal into another form, with space group P4/nmm and 29.52 Å³ per atom, which is 8 meV per atom lower.", "Neighbours in that form: Ac has 4 S at 2.94 Å and 4 Cl at 3.20 Å [AcS₄Cl₄ cube]. S has 4 Ac at 2.94 Å. Cl has 4 Ac at 3.20 Å.", "The other values and the later notes are of the crystal, and not of that form.", "Another structure of this formula, one from our own calculations in space group R-3m, lies 21 meV per atom below the crystal. That structure has a formation energy of −2.737 eV per atom and 29.2 Å³ per atom, and is listed with 6 atoms in its primitive cell. On its own mesh of k-points, that structure's gap is 3.7 eV in r²SCAN+rVV10.", "The relaxed crystal is itself among the listed phases, one built by analogy with a form of DySCl.", "No moments survive from a start with parallel spins.", "The band gap is indirect, from a point near k = (0.25, 0, −0.5) to a point near k = (0.45, 0.28, 0.01). The least direct gap lies at a point near k = (0.5, 0.4, 0). Here k is in the reciprocal axes of the conventional cell."]}, "run_times": {"relaxation_and_ground_state": ["The learned potential PET-MAD, first guess at the structure, which DFT may not use (12 atoms): 13 s on 4 vCPUs (AMD EPYC).", "r²SCAN+rVV10 single point, 3 runs (12 atoms): from 23 s (3×3×3 k-mesh) to 74 s (24 k-points, spin-polarised) on 4 vCPUs (AMD EPYC), summing to 2.5 min.", "r²SCAN+rVV10 single point (12 atoms, 96 k-points): 17 s on 16 vCPUs (AMD EPYC).", "r²SCAN+rVV10 relaxation, 4 runs (12 atoms): from 27 s (108 k-points, 2 steps) to 70 s (36 k-points, 9 steps) on 16 vCPUs (AMD EPYC), summing to 2.9 min.", "r²SCAN+rVV10 single point with band energies, 3 runs (12 atoms, 24 k-points): from 12 s (bands at 30 k-points) to 17 s (bands at 77 k-points) on 16 vCPUs (AMD EPYC), summing to 46 s.", "r²SCAN+rVV10 single point with band energies (12 atoms, 24 k-points, bands at 15 k-points): 37 s on 4 vCPUs (AMD EPYC).", "r²SCAN+rVV10+SOC single point with band energies (12 atoms, 3×3×3 k-mesh, bands at 15 k-points): 80 s on 16 vCPUs (AMD EPYC).", "Together these used 99 vCPU-minutes."]}}